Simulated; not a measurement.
{"formula": "SrAl2Ge2O8", "space_group": "P-3", "property": "lattice thermal conductivity", "of": {"temperature_K": 600}, "method": {"name": "the phonons' Boltzmann equation with three-phonon, four-phonon and isotope scattering, and wave-like tunnelling between branches, on forces from r²SCAN", "program": "The DFT code, phono3py 4.13 and FourPhonon 1.3, with our own scripts for the force constants", "known_error": "In our test of r²SCAN near 300 K on 7 crystals with such strongly damped phonons, it was typically a factor of 1.4 from the measured value, and mostly too low."}, "notes": ["The crystal is taken as perfectly ordered, and any mixing of its elements on one kind of site, as in a solid solution, would usually lower the conductivity, and greatly if their masses differ widely.", "The conductivity is a mean over directions, for the perfect lattice as it is at 0 K, whether or not that survives to this temperature.", "The force constants were fitted to the forces in 108 randomly displaced supercells, with Born charges found by perturbation theory with r²SCAN.", "The strongest bonds set the cubic forces' share, which says little of a loosely held atom.", "The carriers' medians are weighted by the heat that each mode carries, and that of the free path needn't be the product of the other two. These medians follow whichever modes still carry the heat, so more scattering can raise them.", "Branches are counted from the lowest at each wavevector.", "The phonons' mesh has 567 wavevectors, and a listed mode's share of the heat is that of all its equivalent wavevectors together. The modes nearest Γ also stand for the longer waves that the mesh misses, so their shares, and those of the lowest frequencies, depend on the mesh. The four-phonon rates are sampled at random, so the lifetime and share of a mode that is scattered mostly that way can be far off.", "Tunnelling between branches is in the conductivity, and is left out of the shares of the heat and of the medians.", "An element's sites are numbered in the order in which the structure lists them.", "Wavevectors q are in the reciprocal axes of the conventional cell.", "The remaining notes are on the crystal's structure and ground state.", "The gap in r²SCAN is typically 20 to 30% too narrow, by our tests."], "caution": "Some of these results are doubtful; see the notes after them.", "values": {"conductivity_W_per_m_K": 2.4, "conductivity_by_axis_W_per_m_K": {"a": 2.6, "b": 2.6, "c": 2.1}, "isotopically_pure_conductivity_W_per_m_K": 2.4, "conductivity_in_100_nm_grains_W_per_m_K": 2.1, "conductivity_by_axis_within_one_100_nm_grain_W_per_m_K": {"a": 2.2, "b": 2.2, "c": 1.7}, "frequency_below_which_heat_is_carried_in_100_nm_grains_cm-1": {"50%": 72, "90%": 301}, "percent_of_heat_by_the_lowest_three_branches_in_100_nm_grains": 65, "lattice_thermal_diffusivity_mm2_per_s": 0.95, "isochoric_heat_capacity_MJ_per_m3_K": 2.53, "heat_carriers": {"median_free_path_nm": 9.6, "median_speed_km_per_s": 2.7, "median_lifetime_ps": 3.4, "percent_of_heat_capacity_that_carries_half_the_heat": 1.2}, "frequency_below_which_heat_is_carried_cm-1": {"50%": 63, "90%": 281}, "percent_of_heat_by_frequency_cm-1": {"0 to 100": 74, "100 to 200": 12, "200 to 300": 5, "300 to 400": 3, "400 to 500": 0, "500 to 600": 1, "over 600": 5}, "percent_of_heat_by_branch": {"1": 22, "2": 29, "3": 19, "4": 5, "5": 3, "6": 2, "7 to 39": 20}, "modes_that_carry_the_most_heat": [{"branch": 3, "at": "q = (1/9, 0, 0)", "equivalent_wavevectors": 6, "frequency_cm-1": 52, "speed_km_per_s": 6.0, "lifetime_ps": 6.5, "percent_of_heat": 5.5}, {"branch": 2, "at": "q = (1/9, 0, 0)", "equivalent_wavevectors": 6, "frequency_cm-1": 27, "speed_km_per_s": 3.1, "lifetime_ps": 19, "percent_of_heat": 4.4}, {"branch": 2, "at": "q = (1/9, 0, 1/7)", "equivalent_wavevectors": 6, "frequency_cm-1": 34, "speed_km_per_s": 3.3, "lifetime_ps": 17, "percent_of_heat": 3.4}, {"branch": 2, "at": "q = (0, 1/9, 1/7)", "equivalent_wavevectors": 6, "frequency_cm-1": 34, "speed_km_per_s": 3.2, "lifetime_ps": 17, "percent_of_heat": 3.2}, {"branch": 3, "at": "q = (0, 0, 1/7)", "equivalent_wavevectors": 2, "frequency_cm-1": 36, "speed_km_per_s": 5.8, "lifetime_ps": 12, "percent_of_heat": 2.5}, {"branch": 1, "at": "q = (1/9, 0, 0)", "equivalent_wavevectors": 6, "frequency_cm-1": 23, "speed_km_per_s": 2.9, "lifetime_ps": 12, "percent_of_heat": 2.3}, {"branch": 1, "at": "q = (0, 1/9, 1/7)", "equivalent_wavevectors": 6, "frequency_cm-1": 33, "speed_km_per_s": 3.1, "lifetime_ps": 12, "percent_of_heat": 2.1}, {"branch": 3, "at": "q = (1/9, 0, 1/7)", "equivalent_wavevectors": 6, "frequency_cm-1": 61, "speed_km_per_s": 5.6, "lifetime_ps": 3.5, "percent_of_heat": 2.0}], "heat_capacity_weighted_anharmonic_linewidth_percent_of_frequency": 4.4, "that_linewidth_without_four_phonon_scattering_percent": 2.5, "cubic_forces_at_classical_thermal_displacements_percent_of_harmonic": 22, "four_phonon_percent_of_heat_carrying_phonons_scattering": 24, "tunnelling_percent_of_conductivity": 18}, "structure": {"cell": {"a": 5.314, "c": 7.766}, "sites": [["Sr", "1a", 0, 0, 0], ["Al", "2d", "1/3", "2/3", 0.2815], ["Ge", "2d", "1/3", "2/3", 0.7194], ["O", "2d", "1/3", "2/3", 0.5006], ["O", "6g", -0.0007, 0.392, 0.1964]], "relaxed_in": "r²SCAN", "starting_structure": "a calculated one, made by putting other elements into a structure from the Materials Project or the Crystallography Open Database and relaxing it with the learned potential PET-OMat"}, "ground_state": {"method": "r²SCAN", "program": "dft", "energy_above_hull_meV_per_atom": 12, "magnetic_order": "none"}, "notes_on_the_results": {"notes": ["The conductivity would be 34% higher without four-phonon scattering, and unchanged in the relaxation-time approximation.", "Our own correction for the longest sound waves, which phono3py's mesh samples poorly, gives 10% of the conductivity.", "The grains' walls are taken to scatter every phonon. The conductivity in grains includes 0.43 W/(m K) of tunnelling, which was calculated again with the walls' scattering added to the modes' widths. The values by axis within one grain include tunnelling.", "Tunnelling isn't calculated again for the mean values without four-phonon scattering and with one isotope of each element, but is held at 0.43 W/(m K).", "By the fitted force constants, the lowest optical mode at Γ is 87 cm⁻¹, moving the atoms mostly perpendicular to c, with 46% of its kinetic energy on Ge, 40% on O (38% on O2) and 14% on Al; and the lowest mode of the waves that double the cell, at L, is 45 cm⁻¹, moving the atoms mostly perpendicular to c, with 35% of its kinetic energy on Sr, 29% on O (17% on O2 and 12% on O1) and 26% on Ge. A mode can be low because its atoms are heavy, so these shares needn't show which atom is held most loosely.", "At 600 K its phonons are strongly damped. Heat then also shifts their frequencies, which is left out, and can change the value by a third or more.", "A separate calculation of its harmonic spectrum, by frozen waves, found no imaginary mode at its own wavevectors."]}, "run_times": {"this_property": ["Drawing of randomly displaced supercells: 2 s on 4 vCPUs (AMD EPYC).", "r²SCAN single point, 66 runs: from 11 s (39 atoms, 6 k-points) to 26 s (65 atoms, 4 k-points) on 4 vCPUs (AMD EPYC), summing to 19 min.", "r²SCAN single point, 46 runs: from 6 s (52 atoms, 2×2×2 k-mesh) to 15 s (65 atoms, 6 k-points) on 16 vCPUs, summing to 6.8 min.", "r²SCAN DFPT permittivity and Born charges with their ground state (13 atoms, 48 k-points, further k-points of its own for the field's response): 9 s on 16 vCPUs (AMD EPYC).", "phono3py and FourPhonon, phonon Boltzmann transport with three-phonon scattering and randomly sampled four-phonon processes, after a fit of force constants to given forces (13 atoms, 567 three-phonon q-points): 2.4 min on 16 vCPUs (Intel Xeon).", "Together these used 3.8 vCPU-hours."]}}